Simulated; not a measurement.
{"what": "Modifying a surface, as before an etch: added F, on bare Cu(100)", "coverage": "12 F atoms in the cell, which is 11.8 per nm², or 3/4 for each (1×1) cell of the unreconstructed face", "series": "The coverage changes, through 1, 4, 8, 12, 16 and 24 in the cell.", "method": "Plane-wave PAW DFT in our DFT code, with a smooth cutoff centred on 570 eV, a Γ-centred 3×3 mesh, a dipole correction, and Gaussian smearing of 0.2 eV, extrapolated to zero. Slabs and gases were relaxed in r²SCAN+rVV10. RPBE and rev-vdW-DF2 are single points on the r²SCAN+rVV10 structures and lattice, and of those only rev-vdW-DF2 has dispersion. The cell keeps the untreated lattice, so a modified layer can be strained. Energies have no zero-point, thermal or spin–orbit terms, and none is a barrier. Each slab's energy had a search for lower electronic states, spin-polarised ones included. Each gas is the lowest of a few shapes, in each functional's own lowest spin, which needn't be the measured ground state.", "starting_surface": "Cu₈₀, over 101.4 Å². The slab was cut from the bulk crystal, with 5 atomic layers. The lowest 2 are held at the bulk's places.", "search": "Basin hopping with short anneals, on the learned potentials PET-MAD-XS and PET-MAD-S (1.6), which have no spin, tried 17,448 structures, with the added atoms on the surface, in its bonds and beneath it. From the lowest, 200 more were tried on another learned potential. The lowest structures on like materials, at a lower coverage (repeated at other sites) and with other added elements were also tried here, first on a learned potential. The surface's own atoms could move, but none was added or lost. A structure didn't count if a molecule had come off, if two like added atoms had bonded, if one lay among the held atoms, or if it stood over 6 Å above the starting top. DFT calculated 20 of them and relaxed 10, with PET-MAD-S choosing the optimiser's steps. DFT ranked them without spin, apart from the few that had a search for lower states, and then tried 18 of the others again with spin. The lowest in this cell needn't be the real surface's form, nor one that it can reach.", "known_errors": "This kind's check against measurements passed for structures, and missed for energies and levels. In r²SCAN+rVV10, 25 bond lengths of adatoms on metals, Si and Ge were off by a mean 1.3% (0.03 Å), and the commonest site was right in all 30 layers, though for I on Ni(100) the lowest structure was a rebuilt one, and not the measured overlayer. It overbound H, O, Cl and I on metals by a mean 12% of the bond to the free atom (0.41 eV in 14 cases, against a mark of 8%), and by 28% in the four with a halogen. On those 14, rev-vdW-DF2 erred by 12% and RPBE by 5%. They take the lowest calculated coverage, which can be below the measured one. In r²SCAN+rVV10, eight changes of a work function, ionisation energy or electron affinity were off by a mean 38% (0.51 eV, against a mark of 25%), and 11 of 12 measured signs were right. The largest error was 87% (2.6 eV), for O on diamond, where the search found a rebuilt layer that the real surface needn't have. Against nine measured enthalpies of reactions among main-group gases, the bare electronic energies were off by a mean 2% (0.16 eV) in r²SCAN+rVV10, 8% in RPBE, 5% in rev-vdW-DF2 and 2% in HSE06. Against four of tungsten's fluorides, which also lack spin–orbit coupling, r²SCAN+rVV10 overbound by a mean 7% (0.9 eV). Removal energies haven't been checked against measurements, and aren't etch rates. They can jump by several eV between coverages, with how well the hole heals. Of about 1,600 whose remaining atoms another calculation also reached, a fifth were over 10% lower with the rest in its lowest known form. RPBE's removal energies can be far below the others'. In one test each on Si, TiN and HfO₂, relaxing the slabs in RPBE at its own volume raised them by 1, 5 and 19% (up to 0.65 eV), which closed under a fifth of that difference. A second search, twice as hard and from another seed, ended over 0.05 eV a cell above or below the first in 3 of 78 plain overlayers, and in 33 of 76 rebuilt layers. Those 33 differed by a median 3% of the mean reaction energy (0.04 eV), and four by over 10%. On the same structures and one k-point, VASP differed from our DFT code by a mean 0.7% in both 173 reaction energies (0.01 eV) and 100 removal energies (0.03 eV). Lower structures can still have been missed. A rebuilt layer's shift of levels depends on the structure that its search ended in, which all the methods share. In 76 such layers a second search moved it by a mean 22% (0.24 eV) in r²SCAN+rVV10, and by up to 2 eV, with a change of sign. It moved 78 plain overlayers' shifts by a mean 4%, and seven of those by 0.05 to 0.5 eV.", "lowest_structure_in_r²SCAN+rVV10": "Back bonds broken in the cell: 4. Added atoms that lie beneath a neighbour: 0. Atoms other than H, N, O, S and halogens that lie over 1.2 Å from the starting places that they best match: 1 Cu (up to 1.6 Å; 1 lifted by over 1.5 Å, and at most 1.6). A structure with no broken back bond, and no added atom beneath a neighbour, is within 0.01 eV for each added atom, which is too near to rank.", "reaction_energies_eV (negative is downhill)": [{"reaction": "1/2 F₂(g) → F(surface)", "mean_from_the_starting_surface": {"r²SCAN+rVV10": -3.12, "RPBE": -2.39, "rev-vdW-DF2": -2.74}, "methods_on_its_sign": "they agree", "mean_from_8_to_12_in_the_cell": {"r²SCAN+rVV10": -2.86, "RPBE": -2.03, "rev-vdW-DF2": -2.43}}, {"reaction": "F(g) → F(surface)", "mean_from_the_starting_surface": {"r²SCAN+rVV10": -3.99, "RPBE": -3.37, "rev-vdW-DF2": -3.92}, "methods_on_its_sign": "they agree"}, {"reaction": "HF(g) → F(surface) + 1/2 H₂(g)", "mean_from_the_starting_surface": {"r²SCAN+rVV10": -0.31, "RPBE": 0.31, "rev-vdW-DF2": -0.03}, "methods_on_its_sign": "they disagree"}], "taking_off_an_atom": {"about": "The energy to take one atom of the surface into the gas, alone or with ligands from within 5 Å. PET-MAD-S ranked up to 12 unlike atoms that have enough within that reach, mostly with only their own and the nearest others, and DFT relaxed what the easiest of those left behind. That had no further search, so each value is an upper bound on its reaction's energy in this cell. A lone atom was taken from a modified site. Bonds and moves are net changes, since a like atom can drop into the hole. Only these products were tried.", "from_this_surface": [{"leaves_as": "Cu(g)", "its_unpaired_electrons_in_r²SCAN+rVV10": 1, "energy_eV": {"r²SCAN+rVV10": 4.34, "RPBE": 2.99, "rev-vdW-DF2": 3.73}, "methods_on_the_sign": "they agree", "bonds_cut": {"Cu–Cu": 8, "Cu–F": 2}, "atoms_tried": 6, "largest_move_of_the_rest_Å": 0.2}, {"leaves_as": "CuF(g)", "its_unpaired_electrons_in_r²SCAN+rVV10": 0, "energy_eV": {"r²SCAN+rVV10": 3.67, "RPBE": 1.92, "rev-vdW-DF2": 2.78}, "methods_on_the_sign": "they agree", "bonds_cut": {"Cu–Cu": 7, "Cu–F": 3}, "net_bonds_gained_by_the_rest": {"Cu–Cu": 6, "Cu–F": -1}, "its_ligands": "It had 1 of its 1 ligand already.", "atoms_tried": 6, "largest_move_of_the_rest_Å": 1.91}, {"leaves_as": "CuF₂(g)", "its_unpaired_electrons_in_r²SCAN+rVV10": 1, "energy_eV": {"r²SCAN+rVV10": 3.27, "RPBE": 1.23, "rev-vdW-DF2": 2.42}, "methods_on_the_sign": "they agree", "bonds_cut": {"Cu–F": 6}, "net_bonds_gained_by_the_rest": {"Cu–F": 2}, "its_ligands": "It had 2 of its 2 ligands already.", "atoms_tried": 6, "largest_move_of_the_rest_Å": 0.57}], "from_the_starting_surface": [{"leaves_as": "Cu(g)", "its_unpaired_electrons_in_r²SCAN+rVV10": 1, "energy_eV": {"r²SCAN+rVV10": 4.73, "RPBE": 3.5, "rev-vdW-DF2": 4.13}, "methods_on_the_sign": "they agree", "bonds_cut": {"Cu–Cu": 8}, "atoms_tried": 1, "largest_move_of_the_rest_Å": 0.03}]}, "the_modified_layer": {"about": "All in r²SCAN+rVV10, as means over each group. For the surface's own atoms, two numbers are the values before and after the modification. Bonds are judged by distance. A back bond joins two of the starting surface's atoms, other than H and terminal groups, and counts as broken once it's 25% longer or another atom has gone into it. ICOHP (more negative for a stronger covalent bond, and not a bond energy) and the bond order ICOBI come from our DFT code's own, still provisional projection, and compare only between bonds of the same elements. Bader's charges are left out where their basins are in doubt. Löwdin's depend on the projection, and show only trends.", "added_atoms": [{"atoms": "8 F, bonded to 4 Cu", "height_over_those_Å": 1.19, "Bader_charge_e": -0.7, "Löwdin_charge_e": -0.65, "F–Cu": {"length_Å": 2.162, "range_Å": [1.99, 2.4], "ICOHP_eV": -0.85, "ICOBI": 0.1}}, {"atoms": "4 F, bonded to 3 Cu", "height_over_those_Å": 0.92, "Bader_charge_e": -0.71, "Löwdin_charge_e": -0.65, "F–Cu": {"length_Å": 2.051, "range_Å": [1.91, 2.23], "ICOHP_eV": -1.23, "ICOBI": 0.14}}], "lowest_and_highest_added_atom_over_the_starting_top_Å": [1.23, 1.5], "mean_distance_to_the_nearest_like_added_atom_Å": {"F": 2.76}, "the_surface's_atoms": [{"atoms": "6 Cu, bonded to 2 F of the added atoms", "rise_Å": -0.01, "Bader_charge_e": [-0.02, 0.41], "change_of_Löwdin_charge_e": 0.37, "back_bonds_an_atom": {"before": 8.0, "kept": 8.0}, "kept_back_bonds": {"to": "Cu", "length_Å": [2.499, 2.536], "ICOHP_eV": [-0.91, -0.76], "ICOBI": [0.129, 0.113]}}, {"atoms": "8 Cu, bonded to 3 F of the added atoms", "rise_Å": 0.06, "Bader_charge_e": [-0.02, 0.47], "change_of_Löwdin_charge_e": 0.41, "back_bonds_an_atom": {"before": 8.0, "kept": 8.0}, "kept_back_bonds": {"to": "Cu", "length_Å": [2.499, 2.527], "ICOHP_eV": [-0.91, -0.72], "ICOBI": [0.129, 0.109]}}, {"atoms": "1 Cu, bonded to 4 F of the added atoms", "rise_Å": 0.14, "Bader_charge_e": [-0.02, 0.52], "change_of_Löwdin_charge_e": 0.43, "back_bonds_an_atom": {"before": 8.0, "kept": 8.0}, "kept_back_bonds": {"to": "Cu", "length_Å": [2.499, 2.565], "ICOHP_eV": [-0.91, -0.65], "ICOBI": [0.129, 0.103]}}, {"atoms": "1 lifted Cu, bonded to 4 F of the added atoms", "rise_Å": 1.65, "Bader_charge_e": [-0.02, 1.27], "change_of_Löwdin_charge_e": 1.07, "size_of_the_Hirshfeld_moment_μB": [0, 0.63], "back_bonds_an_atom": {"before": 8.0, "kept": 4.0, "broken": 4.0}, "kept_back_bonds": {"to": "Cu", "length_Å": [2.517, 3.013], "ICOHP_eV": [-1.09, -0.11], "ICOBI": [0.152, 0.015]}}], "broken_back_bonds_in_the_cell": 4, "the_cell's_net_and_summed_absolute_moments_μB": {"after": [0.82, 0.8]}}, "levels_eV": {"work_function_before_and_after": {"r²SCAN+rVV10": [4.59, 6.58], "RPBE": [4.34, 6.3], "rev-vdW-DF2": [4.76, 6.77]}, "its_change": {"r²SCAN+rVV10": 1.98, "RPBE": 1.96, "rev-vdW-DF2": 2.01}}, "other_structures": {"others_that_r²SCAN+rVV10_relaxed_to_within_0.01_to_0.2_eV_a_cell": 3, "some_with_other_sites_or_bonds (which needn't be the next lowest)": [{"r²SCAN+rVV10_energy_above_this_one_eV_a_cell": 0.03, "added_atoms": "8 F bonded to 4 Cu; 4 F bonded to 3 Cu. Broken bonds of the surface's own: 0."}]}, "structure": {"about": "Relaxed in r²SCAN+rVV10, in Cartesian Å, and without its 32 deepest atoms.", "cell": [[10.07, 0.0, 0.0], [0.0, 10.07, 0.0], [0.0, 0.0, 27.0]], "added": ["F 0.28 4.66 10.58", "F 2.23 7.93 10.58", "F 2.89 5.32 10.58", "F 9.69 7.27 10.58", "F 5.10 2.86 10.34", "F 7.89 2.46 10.34", "F 7.49 9.73 10.34", "F 4.70 0.06 10.34", "F 7.46 5.22 10.31", "F 0.19 0.09 10.31", "F 2.33 2.43 10.31", "F 5.13 7.37 10.31"], "others": ["Cu 1.26 6.29 10.73", "Cu 6.29 1.26 9.23", "Cu 8.81 8.75 9.17", "Cu 3.71 8.81 9.17", "Cu 3.78 3.84 9.17", "Cu 8.87 3.77 9.17", "Cu 6.34 3.81 9.12", "Cu 8.85 1.21 9.12", "Cu 6.25 8.78 9.12", "Cu 3.74 1.31 9.12", "Cu 1.28 3.78 9.08", "Cu 3.77 6.32 9.08", "Cu 1.23 8.81 9.07", "Cu 8.81 6.27 9.07", "Cu 6.29 6.29 9.06", "Cu 1.26 1.26 9.06", "Cu 5.06 2.52 7.36", "Cu 7.56 2.50 7.36", "Cu 5.03 0.02 7.36", "Cu 7.53 10.06 7.36", "Cu 10.06 7.53 7.35", "Cu 2.50 7.56 7.35", "Cu 2.53 5.05 7.35", "Cu 0.02 5.02 7.35", "Cu 5.03 5.03 7.35", "Cu 10.06 2.52 7.35", "Cu 7.56 7.56 7.35", "Cu 2.53 10.07 7.35", "Cu 7.57 5.02 7.33", "Cu 10.06 10.05 7.33", "Cu 2.53 2.53 7.33", "Cu 5.02 7.57 7.33", "Cu 1.26 6.29 5.58", "Cu 3.78 1.27 5.57", "Cu 6.30 3.78 5.57", "Cu 8.81 1.25 5.57", "Cu 6.29 8.81 5.57", "Cu 6.29 1.26 5.57", "Cu 3.77 6.30 5.56", "Cu 8.82 6.29 5.56", "Cu 1.25 8.81 5.56", "Cu 1.26 3.78 5.56", "Cu 6.29 6.29 5.56", "Cu 1.26 1.26 5.56", "Cu 3.79 3.78 5.55", "Cu 3.78 8.82 5.55", "Cu 8.81 3.77 5.55", "Cu 8.80 8.81 5.55"]}, "run_times": ["r²SCAN+rVV10 relaxation of the starting surface in our DFT code, with other functionals' single points (80 atoms): 1,246 s on 16 vCPUs (AMD EPYC).", "r²SCAN+rVV10 relaxations of a gas in our DFT code, with other functionals' single points, 7 runs (1 to 3 atoms): 29 to 1,851 s each on 8 vCPUs (AMD EPYC, Intel Xeon).", "relaxations with the treatment undone, on the learned potential PET-MAD-S (1.6): 28 s on 32 vCPUs (Intel Xeon).", "r²SCAN+rVV10 relaxations of the surfaces that products leave behind, in our DFT code, with other functionals' single points, 2 runs (79 to 90 atoms): 640 to 4,536 s each on 32 vCPUs (AMD EPYC).", "basin hopping on the learned potentials PET-MAD-XS and PET-MAD-S (1.6), 2 runs (92 atoms): 1,695 to 1,996 s each on 16 vCPUs (AMD EPYC).", "random changes to structures, with no calculation: 6 s on 4 vCPUs (Intel Xeon).", "relaxations with a learned potential, and not DFT, 4 runs (92 atoms): 2 to 28 s each on one shared H100.", "r²SCAN+rVV10 relaxations of a coverage's candidates in our DFT code, with other functionals' single points, 2 runs (92 atoms): 3,032 to 8,853 s each on 32 vCPUs (AMD EPYC, Intel Xeon)."]}